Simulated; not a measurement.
{"formula": "KSrPuBr6", "space_group": "P-31c", "property": "relaxed structure and formation energy", "method": {"name": "r²SCAN+U (U = 1 eV on Pu)", "program": "dft", "known_error": "On 18 oxides and halides of Np and Pu in our tests, each left out of the fit of its elements' energies, it missed measured formation enthalpies by 0.04 eV per atom on average, but, partly against estimated enthalpies, it put some halides 0.05 to 0.27 too low."}, "notes": ["A learned potential took the relaxation's first steps, and DFT finished it. No distortion of lower symmetry was looked for, except any that an order of spins or orbitals brings, so the crystal may be unstable against one.", "The values with spin–orbit coupling rest on a further run, with no atom moved and the spins started along c. All the others leave it out.", "The hull is built from a list of measured and predicted phases of these elements, in the same method. Most of those were relaxed by a learned potential and then loosely by DFT, which in a few left the potential's cell as it was.", "The energies of the metals with a U, and of O₂, F₂ and Cl₂, each have a shift that is fitted to measured formation enthalpies.", "The density takes Pu's mass number as 244.", "Our list of phases has no other structure of this formula, so none was compared.", "The moments on plutonium are the spins alone, without the orbital moment, which opposes the spin and is usually as large or larger. The real moments on plutonium, and their order, may be quite different, or they may vanish. With five 5f electrons plutonium's real moment is about 1 μB at most, and with six it is zero, so a larger spin here doesn't mean a larger real moment.", "Plutonium has no stable isotope, so this crystal is radioactive.", "The formation energy isn't corrected for spin–orbit coupling.", "In our tests on NpO₂ and PuO₂, the gap in r²SCAN+U was 0.9 to 1.4 eV too narrow (against the measured gaps in McCleskey et al., J. Appl. Phys. 113, 013515, 2013).", "With spin–orbit coupling a gap in r²SCAN+U is usually too narrow, so it needn't be nearer the real one than the gap without.", "r²SCAN+U can choose the wrong magnetic order, or give one to a crystal that really has none."], "caution": "Some of these results are doubtful; see the notes after them.", "values": {"formation_energy_eV_per_atom": -2.133, "energy_above_hull_meV_per_atom": 20, "band_gap_eV": 2.01, "gap_is_direct": true, "least_direct_gap_eV": 2.01, "density_g_per_cm3": 3.96, "volume_Å3_per_atom": 39.59, "magnetic_order": "ferromagnetic", "kind_of_order_is_decided_in_this_method": false, "net_moment_μB_per_formula_unit": 5.0, "band_gap_with_spin_orbit_eV": 1.86, "dimensions_of_bonding": 3, "is_polar": false, "nearest_neighbours_Å": {"Pu–Br": 2.89, "Sr–Br": 3.05, "K–Br": 3.32}, "neighbours": {"K": "6 Br at 3.32 Å [KBr₆ octahedron, angles 87 to 93°]", "Sr": "6 Br at 3.05 Å [SrBr₆ octahedron, angles 80 to 94°]", "Pu": "6 Br at 2.89 Å [PuBr₆ octahedron, angles 85 to 93°]", "Br": "1 Pu at 2.89 Å, 1 Sr at 3.05 Å and 1 K at 3.32 Å"}, "lowest_mixture_of_other_formulas": [{"formula": "K2PuBr5", "space_group": "Pnma", "share_of_atoms": 0.444, "formation_energy_eV_per_atom": -2.038, "structure_is_by_analogy": true}, {"formula": "SrBr2", "space_group": "Pnma", "share_of_atoms": 0.333, "formation_energy_eV_per_atom": -2.42, "structure_is_from": "the Materials Project"}, {"formula": "PuBr3", "space_group": "C2/m", "share_of_atoms": 0.222, "formation_energy_eV_per_atom": -1.983, "structure_is_from": "the Materials Project"}], "energy_above_that_mixture_meV_per_atom": 20}, "structure": {"cell": {"a": 7.738, "c": 13.742}, "sites": [["K", "2b", 0, 0, 0], ["Sr", "2c", "1/3", "2/3", 0.25], ["Pu", "2d", "2/3", "1/3", 0.25], ["Br", "12i", 0.0157, 0.3685, 0.6309]], "relaxed_in": "r²SCAN+U (U = 1 eV on Pu)", "before_relaxation": {"source": "a calculated one from the Alexandria database", "space_group": "P-31c", "cell": {"a": 7.788, "c": 14.055}, "sites": [["K", "2b", 0, 0, 0], ["Sr", "2c", "1/3", "2/3", 0.25], ["Pu", "2d", "2/3", "1/3", 0.25], ["Br", "12i", 0.0174, 0.3702, 0.634]]}}, "notes_on_the_results": {"notes": ["Through its 6 Br, Sr shares edges with 3 Pu. Through its 6 Br, Pu shares edges with 3 Sr. That count leaves out K.", "The formation energy is relative to bcc K, fcc Sr (ferromagnetic in r²SCAN, unlike the real metal; the moments lower that metal by about 8 meV per Sr atom), Pu's fitted energy and solid Br₂.", "The magnetic order is undecided, since the lowest states are too close to rank with confidence. The spins lie 7.7 Å or more apart and hardly couple, so they would be paramagnetic at all but the lowest temperatures.", "An order of the f orbitals strains the crystal by up to 0.3% and shifts atoms by up to 0.01 Å, which is averaged out in the structure that is given.", "Occupations of the f shells' natural orbitals, out of 1 for each spin, with U = 1 eV on Pu: Pu, majority 1.00 × 3, 0.99 × 2, 0.07 × 2 and minority 0.04 × 2, 0.03, 0.01 × 3, 0.00. These 5f orbitals are found without spin–orbit coupling, which would mix them, so the real states are combinations of them.", "The electrons with a U may settle in several states, and this is the lowest that a search found in this cell. The orbitals with a U have less symmetry than the starting structure, and the atoms were free to follow.", "The band gap is direct, at M. Both edges of the gap belong to the majority spin. The valence bands are as high at L, to within 0.01 eV."]}, "run_times": {"relaxation_and_ground_state": ["The learned potential PET-OMat, first guess at the structure, which DFT may not use (18 atoms): 10 s on 4 vCPUs (Intel Xeon).", "r²SCAN+U single point, 16 runs (18 atoms, spin-polarised): from 44 s (8 k-points, light settings) to 23 min (18 k-points) on 4 vCPUs (Intel Xeon), summing to 85 min.", "r²SCAN+U single point, 7 runs (36 atoms, spin-polarised, light settings): from 14 s (6 k-points) to 42 s (9 k-points) on 16 vCPUs, summing to 3.5 min.", "r²SCAN+U search for the lowest filling of the orbitals, 3 runs (18 atoms, 4 k-points, spin-polarised, light settings): 48 s to 6.8 min each on 4 vCPUs (Intel Xeon), summing to 13 min.", "r²SCAN+U relaxation, 5 runs (18 atoms, spin-polarised): from 1.7 min (60 k-points, 2 steps) to 8.5 min (18 k-points, 9 steps) on 16 vCPUs, summing to 23 min.", "r²SCAN+U single point with band energies, 3 runs (18 atoms, spin-polarised): from 36 s (8 k-points, bands at 14 k-points) to 2.7 min (60 k-points, bands at 60 k-points) on 16 vCPUs (Intel Xeon), summing to 5.8 min.", "r²SCAN+U+SOC single point with band energies (18 atoms, 8 k-points, bands at 14 k-points): 6.1 min on 16 vCPUs (Intel Xeon).", "r²SCAN+U+SOC single point with band energies (18 atoms, 8 k-points, with a search for the band edges over many further k-points): 27 min on 32 vCPUs (Intel Xeon).", "Together these used 31 vCPU-hours."]}}